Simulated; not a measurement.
{"formula": "BaPd2P3", "space_group": "P2_1/c", "property": "effective masses", "method": {"name": "r²SCAN without spin–orbit coupling or phonons, as the bare bands' conductivity masses, averaged over each edge's carriers at 300 K", "program": "The DFT code and BoltzTraP2 26.3.1", "known_error": "Our tests don't cover masses that fail their checks, or that are from a gap under 0.1 eV."}, "notes": ["Carrier masses, by BoltzTraP2 on the DFT code's bands in r²SCAN without spin–orbit coupling, whose gap is 0.05 eV. They are averaged over the carriers in all of a band edge's valleys at 300 K, with one relaxation time. Below, k is in the reciprocal axes of the conventional cell. The figures in these notes are only a guide, and aren't given as values."], "caution": "Some of these results are doubtful; see the notes after them.", "values": {"electron_mass_mₑ": null, "hole_mass_mₑ": null}, "structure": {"cell": {"a": 8.591, "b": 5.792, "c": 11.474, "beta": 107.83}, "sites": [["Ba", "4e", 0.2414, 0.0655, 0.3521], ["Pd", "2a", 0, 0, 0], ["Pd", "2b", 0.5, 0, 0], ["Pd", "4e", 0.3358, 0.5265, 0.1643], ["P", "4e", 0.07, 0.1157, 0.5725], ["P", "4e", 0.2757, 0.6054, 0.5789], ["P", "4e", 0.4501, 0.1636, 0.1724]], "relaxed_in": "r²SCAN", "starting_structure": "a calculated one from the Open Quantum Materials Database"}, "ground_state": {"method": "r²SCAN", "program": "dft", "energy_above_hull_meV_per_atom": 0, "magnetic_order": "none"}, "notes_on_the_results": {"notes": ["Electrons, whose edge lies at a point near k = (0, 0.44, 0): 0.44 mₑ along b, 0.56 at 2° from [10−1] and 0.81 at 15° from [101], with a harmonic mean of 0.57. Their density-of-states mass, with all bands and valleys, is 1.88 mₑ. At the edge's own wavevector, the next band lies 0.06 eV higher. Among the states within 0.1 eV of the edge, that vertical distance falls to zero.", "Holes, whose edge lies at the zone-boundary point k = (0, 0.5, 0.5): 0.20 mₑ at 8° from the normal to the bc plane, 0.22 along b and 2.66 at 8° from c, with a harmonic mean of 0.30. Their density-of-states mass, with all bands and valleys, is 0.90 mₑ. Two bands meet at the edge, to within 5 meV.", "With a gap under 0.1 eV the masses are unsure, since a slight error in the levels could close it, or change a light mass greatly.", "The remaining notes are on the crystal's structure and ground state.", "In r²SCAN, a gap as narrow as this crystal's is often half the real one, or less."]}, "run_times": {"this_property": ["r²SCAN single point with band energies, 7 runs (24 atoms, 50 k-points): from 8 s (bands at 2 k-points) to 2.8 min (bands at 202 k-points) on 16 vCPUs, summing to 7.1 min.", "BoltzTraP2, band interpolation and Boltzmann transport (24 atoms, 4 bands, 721 irreducible k-points): 19 s on 4 vCPUs (AMD EPYC).", "Together these used 1.9 vCPU-hours."]}}